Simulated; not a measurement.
{"formula": "LuNiC2", "space_group": "Amm2", "property": "orbital make-up of the electronic states", "method": {"name": "r²SCAN, with Löwdin's projections of the states", "program": "our DFT code", "known_error": "In our tests on 61 crystals, our DFT code and VASP agreed within 0.05 eV on a centre and 1 point on a share nine times in ten, but another choice of orbitals often changes a share by 10 to 60% of itself, and typically moves a centre by 0.1 eV, or by 0.3 for an early metal's d and 0.7 for a metal's p."}, "notes": ["Our DFT code projects the states on free atoms' orbitals, made orthogonal by Löwdin's method, and our own script averages over energy, so counts and shares are approximate.", "A shell's centre is the mean energy of the middle 80% of its filled states, over all its element's atoms, and its marks are the means around their 10% and 90% points. Its count includes its share of the bonds, so a formally empty shell has one too.", "Energies are from the Fermi level, and states are counted down to −12 eV, or −17 for Lu 5d and C 2p. A shell may have gaps between its marks, so its centre is a mean and needn't be a level. Weight in a distant band can pull a mark far out, and the centre too.", "Densities of states are of both spins, and are converged to about 5%, except beside narrow peaks and in dips. Those at the Fermi level are averaged over about 0.1 eV, so beside a steep edge they take in its tail.", "The rest of the states lies in shells that aren't named, such as most elements' outer s, or in no orbital, as between the atoms. Most metals' empty p shells aren't projected on, so their neighbours' counts and shares take in part of that weight.", "The d shell of Lu is wide enough to take in part of the neighbours' states, so its weight in the filled states and at the Fermi level can be too high.", "r²SCAN puts Lu's filled 4f levels too high, so their centre is too shallow.", "These states are calculated without spin–orbit coupling, which would split Lu 4f."], "values": {"filled_shells": {"Lu 5d": {"electrons_per_atom": 2.1, "centre_eV": -4.62, "lower_mark_eV": -12.0, "upper_mark_eV": -0.8}, "Lu 4f": {"electrons_per_atom": 14.0, "centre_eV": -5.17, "lower_mark_eV": -5.3, "upper_mark_eV": -5.0}, "Ni 3d": {"electrons_per_atom": 8.7, "centre_eV": -3.06, "lower_mark_eV": -5.7, "upper_mark_eV": -1.6}, "C 2p": {"electrons_per_atom": 3.3, "centre_eV": -5.88, "lower_mark_eV": -10.6, "upper_mark_eV": -2.2}}, "states_at_the_fermi_level_per_eV_per_atom": 0.22, "mean_states_per_eV_per_atom_in_ranges_from_the_fermi_level": {"−1.5 to 0 eV": 0.23, "−0.3 to 0 eV": 0.21, "0 to 0.3 eV": 0.27, "0 to 1.5 eV": 0.27}, "shares_at_the_fermi_level_percent": {"Lu 5d": 36, "Ni 3d": 29, "C 2p": 28, "the rest": 7}, "states_at_the_fermi_level_per_eV_per_atom_of_its_element": {"Lu 5d": 0.32, "Lu 4f": 0.002, "Ni 3d": 0.26, "C 2p": 0.13}}, "structure": {"cell": {"a": 3.462, "b": 4.456, "c": 5.921}, "sites": [["Lu", "2a", 0, 0, 0], ["Ni", "2b", 0.5, 0, 0.3908], ["C", "4e", 0.5, 0.154, 0.7003]], "relaxed_in": "r²SCAN", "starting_structure": "a calculated one from the Materials Project"}, "ground_state": {"method": "r²SCAN", "program": "our DFT code", "energy_above_hull_meV_per_atom": 0, "magnetic_order": "none"}, "notes_on_the_results": {"notes": ["Within 1.5 eV of the Fermi level the density of states, per eV and atom and averaged over about 0.1 eV, is highest (0.53) at the upper end of that range. Within 1.5 eV of the Fermi level it is lowest (0.20) at +1.00 eV."]}, "run_times": {"this_property": ["Our DFT code, r²SCAN single point with density of states (4 atoms, 10×10×10 k-mesh, 6,156-point k-mesh for the density of states): 63 s on 4 vCPUs (AMD EPYC)."]}}